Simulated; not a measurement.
{"formula": "SrCaY2S4", "space_group": "P2/m", "property": "plasma frequency and Fermi velocity", "method": {"name": "r²SCAN", "program": "The DFT code and BoltzTraP2 26.3.1", "known_error": "In our tests on 28 metals, its plasma frequencies missed the measured ones by 13% in the median and were mostly too high, most of all in the magnets Fe and FeSn, at 1.7 and 2.6 times the measured."}, "notes": ["BoltzTraP2 interpolated the bands from 13424 irreducible k-points. The sums over the Fermi surface are at 300 K, without spin–orbit coupling. The plasma frequency is Drude's, unscreened. All electrons are taken to have one mean free path λ, which isn't calculated. Correlations that make electrons heavier are left out."], "structure": {"cell": {"a": 6.902, "b": 3.986, "c": 7.033, "beta": 109.06}, "sites": [["Sr", "1a", 0, 0, 0], ["Ca", "1e", 0.5, 0.5, 0], ["Y", "1f", 0, 0.5, 0.5], ["Y", "1g", 0.5, 0, 0.5], ["S", "2m", 0.2526, 0, 0.7398], ["S", "2n", 0.2608, 0.5, 0.2651]], "relaxed_in": "r²SCAN", "starting_structure": "a calculated one from the Alexandria database"}, "values": {"plasma_frequency_eV": 4.45, "rms_fermi_velocity_1e5_m_per_s": 7.12, "resistivity_times_mean_free_path_1e-16_ohm_m2": 18.3, "lowest_plasma_frequency_eV": 3.73, "highest_plasma_frequency_eV": 4.81, "resistivity_times_mean_free_path_along_best_axis_1e-16_ohm_m2": 16.0, "resistivity_times_mean_free_path_along_worst_axis_1e-16_ohm_m2": 24.6}, "ground_state": {"method": "r²SCAN", "program": "dft", "energy_above_hull_meV_per_atom": 35, "magnetic_order": "none"}, "notes_on_the_results": {"notes": ["The plasma frequency is 4.81 eV along a, 4.73 along b and 3.73 normal to the ab plane, with a root mean square of 4.45. On their own k-mesh, these sums have 0.34 states per eV and atom at the Fermi level.", "The resistivity times λ is 16.0 × 10⁻¹⁶ Ω m² along a, 16.6 along b and 24.6 normal to the ab plane, with a harmonic mean of 18.3."]}, "run_times": {"this_property": ["r²SCAN single point with band energies, 17 runs (8 atoms, 250 k-points): from 8 s (bands at 320 k-points) to 49 s (bands at 2,685 k-points) on 16 vCPUs, summing to 6.3 min.", "BoltzTraP2, band interpolation and Boltzmann transport, 4 runs (8 atoms): from 4 s (3 bands, 113 irreducible k-points) to 26 s (4 bands, 2,322 irreducible k-points) on 4 vCPUs (AMD EPYC), summing to 40 s.", "BoltzTraP2, band interpolation and Boltzmann transport, 2 runs (8 atoms, 4 bands): 1.8 min (6,360 irreducible k-points) and 8.0 min (13,424 irreducible k-points) on 32 vCPUs.", "Together these used 6.9 vCPU-hours."]}}